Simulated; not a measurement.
{"formula": "Ba2GeP2", "space_group": "P2_1/c", "property": "lattice thermal conductivity", "of": {"temperature_K": 300}, "method": {"name": "the phonons' Boltzmann equation with three-phonon, four-phonon and isotope scattering, and wave-like tunnelling between branches, on forces from r²SCAN+rVV10", "program": "The DFT code, phono3py 4.13 and FourPhonon 1.3, with our own scripts for the force constants", "known_error": "In our test of r²SCAN near 300 K on 44 crystals that are bonded in three dimensions, it lay typically 13% above single crystals' measured values and 50% above polycrystals', and one in ten was off by a factor of 2."}, "notes": ["The crystal is taken as perfectly ordered, and any mixing of its elements on one kind of site, as in a solid solution, would usually lower the conductivity, and greatly if their masses differ widely.", "The conductivity is a mean over directions, for the perfect lattice as it is at 0 K, whether or not that survives to this temperature.", "The force constants were fitted to the forces in 70 randomly displaced supercells, with Born charges found by perturbation theory with r²SCAN.", "The strongest bonds set the cubic forces' share, which says little of a loosely held atom.", "The carriers' medians are weighted by the heat that each mode carries, and that of the free path needn't be the product of the other two. These medians follow whichever modes still carry the heat, so more scattering can raise them.", "Branches are counted from the lowest at each wavevector.", "The phonons' mesh has 343 wavevectors, and a listed mode's share of the heat is that of all its equivalent wavevectors together. The modes nearest Γ also stand for the longer waves that the mesh misses, so their shares, and those of the lowest frequencies, depend on the mesh.", "Tunnelling between branches is in the conductivity, and is left out of the shares of the heat and of the medians.", "An element's sites are numbered in the order in which the structure lists them.", "Wavevectors q are in the reciprocal axes of the conventional cell."], "caution": "The crystal's structure or ground state is in some doubt; see the notes after the results.", "structure": {"cell": {"a": 8.561, "b": 9.536, "c": 7.493, "beta": 105.97}, "sites": [["Ba", "4e", 0.0077, 0.1427, 0.2611], ["Ba", "4e", 0.4805, 0.6628, 0.0993], ["Ge", "4e", 0.357, 0.0296, 0.9737], ["P", "4e", 0.2369, 0.5988, 0.6582], ["P", "4e", 0.2446, 0.096, 0.6726]], "relaxed_in": "r²SCAN+rVV10", "starting_structure": "a calculated one from the Materials Project"}, "values": {"conductivity_W_per_m_K": 2.3, "conductivity_by_axis_W_per_m_K": {"a": 2.1, "b": 2.3, "c": 2.4}, "isotopically_pure_conductivity_W_per_m_K": 2.3, "conductivity_in_100_nm_grains_W_per_m_K": 1.5, "conductivity_by_axis_within_one_100_nm_grain_W_per_m_K": {"a": 1.4, "b": 1.6, "c": 1.6}, "frequency_below_which_heat_is_carried_in_100_nm_grains_cm-1": {"50%": 43, "90%": 89}, "percent_of_heat_by_the_lowest_three_branches_in_100_nm_grains": 68, "lattice_thermal_diffusivity_mm2_per_s": 1.7, "isochoric_heat_capacity_MJ_per_m3_K": 1.33, "heat_carriers": {"median_free_path_nm": 40, "median_speed_km_per_s": 2.2, "median_lifetime_ps": 17, "percent_of_heat_capacity_that_carries_half_the_heat": 0.9}, "frequency_below_which_heat_is_carried_cm-1": {"50%": 37, "90%": 75}, "percent_of_heat_by_frequency_cm-1": {"0 to 10": 2, "10 to 20": 14, "20 to 30": 18, "30 to 40": 22, "40 to 50": 20, "50 to 60": 8, "60 to 70": 5, "70 to 80": 3, "80 to 90": 2, "90 to 100": 2, "over 100": 5}, "percent_of_heat_by_branch": {"1": 30, "2": 21, "3": 27, "4": 4, "5": 2, "6": 1, "7 to 60": 15}, "modes_that_carry_the_most_heat": [{"branch": 3, "at": "q = (1/7, 0, 0)", "equivalent_wavevectors": 2, "frequency_cm-1": 24, "speed_km_per_s": 4.1, "lifetime_ps": 75, "percent_of_heat": 4.3}, {"branch": 3, "at": "q = (0, 1/7, 1/7)", "equivalent_wavevectors": 4, "frequency_cm-1": 34, "speed_km_per_s": 4.1, "lifetime_ps": 30, "percent_of_heat": 3.0}, {"branch": 3, "at": "q = (0, 1/7, 0)", "equivalent_wavevectors": 2, "frequency_cm-1": 20, "speed_km_per_s": 3.9, "lifetime_ps": 54, "percent_of_heat": 2.4}, {"branch": 1, "at": "q = (1/7, 1/7, 0)", "equivalent_wavevectors": 4, "frequency_cm-1": 16, "speed_km_per_s": 2.6, "lifetime_ps": 60, "percent_of_heat": 2.2}, {"branch": 1, "at": "q = (0, 1/7, 0)", "equivalent_wavevectors": 2, "frequency_cm-1": 10, "speed_km_per_s": 2.0, "lifetime_ps": 160, "percent_of_heat": 1.8}, {"branch": 3, "at": "q = (1/7, 0, −1/7)", "equivalent_wavevectors": 2, "frequency_cm-1": 26, "speed_km_per_s": 3.4, "lifetime_ps": 39, "percent_of_heat": 1.7}, {"branch": 1, "at": "q = (1/7, 1/7, −1/7)", "equivalent_wavevectors": 4, "frequency_cm-1": 17, "speed_km_per_s": 2.1, "lifetime_ps": 63, "percent_of_heat": 1.7}, {"branch": 3, "at": "q = (0, 0, 1/7)", "equivalent_wavevectors": 2, "frequency_cm-1": 30, "speed_km_per_s": 4.4, "lifetime_ps": 21, "percent_of_heat": 1.6}], "heat_capacity_weighted_anharmonic_linewidth_percent_of_frequency": 1.7, "cubic_forces_at_classical_thermal_displacements_percent_of_harmonic": 19, "four_phonon_percent_of_heat_carrying_phonons_scattering": 5, "tunnelling_percent_of_conductivity": 5}, "ground_state": {"method": "r²SCAN+rVV10", "program": "dft", "energy_above_hull_meV_per_atom": 0, "magnetic_order": "none"}, "notes_on_the_results": {"notes": ["The conductivity would be 5% higher without four-phonon scattering, and unchanged in the relaxation-time approximation.", "Our own correction for the longest sound waves, which phono3py's mesh samples poorly, gives 13% of the conductivity.", "The grains' walls are taken to scatter every phonon. The conductivity in grains includes 0.12 W/(m K) of tunnelling, which was calculated again with the walls' scattering added to the modes' widths. The values by axis within one grain include tunnelling.", "Tunnelling isn't calculated again for the mean values without four-phonon scattering and with one isotope of each element, but is held at 0.12 W/(m K).", "By the fitted force constants, the lowest optical mode at Γ is 57 cm⁻¹, moving the atoms mostly along a, with 93% of its kinetic energy on Ba (58% on Ba2 and 34% on Ba1); and the lowest mode of the waves that double the cell, at q = (0, 1/2, 0), is 34 cm⁻¹, with 70% of its kinetic energy on Ba (37% on Ba1 and 33% on Ba2), 16% on Ge and 14% on P. Under 40 cm⁻¹ the fit can be off by tens of cm⁻¹, and can hide a weak instability. A mode can be low because its atoms are heavy, so these shares needn't show which atom is held most loosely.", "A separate calculation of its harmonic spectrum, by frozen waves, found no imaginary mode at its own wavevectors.", "The remaining notes are on the crystal's structure and ground state.", "At its size, the gap in r²SCAN+rVV10 is typically 20 to 40% too narrow, by our tests, and can be under half the real one."]}, "run_times": {"this_property": ["Drawing of randomly displaced supercells: 2 s on 4 vCPUs (AMD EPYC).", "r²SCAN+rVV10 single point, 74 runs: from 11 s (60 atoms, 4 k-points) to 45 s (100 atoms, 2×2×2 k-mesh) on 16 vCPUs (AMD EPYC), summing to 26 min.", "r²SCAN DFPT permittivity and Born charges with their ground state (20 atoms, 40 k-points, further k-points of its own for the field's response): 2.7 min on 16 vCPUs (AMD EPYC).", "phono3py and FourPhonon, phonon Boltzmann transport with three-phonon scattering and randomly sampled four-phonon processes, after a fit of force constants to given forces (20 atoms, 343 three-phonon q-points): 6.5 min on 16 vCPUs (AMD EPYC).", "Together these used 9.5 vCPU-hours."]}}